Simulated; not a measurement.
{"formula": "Sr2RhSnO6", "space_group": "P2_1/c", "property": "refractive index and optical absorption", "method": {"name": "r²SCAN by independent particles, moved to HSE06's gap, without excitons, local fields, phonons or spin–orbit coupling", "program": "dft", "known_error": "We have no test on magnets, and in our tests on 54 other crystals with direct gaps over 1.2 eV, it missed the refractive index measured below the gap by 3% on average."}, "notes": ["Spin–orbit coupling, which is left out, may change the gap and this spectrum.", "The onsets share the error of HSE06's gap. In our one test on a magnet of a 4d or 5d metal HSE06's gap was about 2 eV wider than the measured one, and in 44 magnetic insulators of 3d metals it missed by 0.7 eV on average.", "The remaining notes are on the crystal's structure and ground state.", "The magnetic orders were compared without spin–orbit coupling, which is strong on Rh, and can change which is lowest.", "r²SCAN can choose the wrong magnetic order, or give one to a crystal that really has none."], "caution": "Some of these results are doubtful; see the notes after them.", "structure": {"cell": {"a": 5.66, "b": 5.637, "c": 9.79, "beta": 125.53}, "sites": [["Sr", "4e", 0.2453, 0.0278, 0.7499], ["Rh", "2a", 0, 0, 0], ["Sn", "2d", 0.5, 0, 0.5], ["O", "4e", 0.1787, 0.2189, 0.4692], ["O", "4e", 0.2484, 0.7153, 0.4642], ["O", "4e", 0.3097, 0.0087, 0.2461]], "relaxed_in": "r²SCAN", "starting_structure": "a calculated one from the Alexandria database"}, "values": {"refractive_index_at_long_wavelengths": 2.71, "electronic_permittivity": 7.36, "refractive_index_at_589_nm": 1.84, "refractive_index_at_589_nm_by_polarisation": {"at 17° from c": 0.79, "along b": 1.15, "at 52° from a": 3.6}, "birefringence_at_long_wavelengths": 0.279, "birefringence_at_589_nm": 2.804, "abbe_number": null, "onset_of_direct_absorption_at_1_per_μm_eV": 1.7, "onset_above_band_gap_eV": 0.17, "onset_of_direct_absorption_at_10_per_μm_eV": 1.73, "direct_absorption_at_589_nm_per_μm": 43, "efficiency_of_an_ideal_solar_cell_0.5_μm_thick_by_direct_absorption_percent": 23.9}, "ground_state": {"method": "r²SCAN", "program": "dft", "energy_above_hull_meV_per_atom": 43, "magnetic_order": "antiferromagnetic"}, "notes_on_the_results": {"notes": ["Every transition is moved up by 1.45 eV, which makes the least direct gap 1.70 eV, as in HSE06. The band gap in HSE06 is 1.52 eV, and without phonons nothing is absorbed between the two.", "The transition across r²SCAN's least direct gap is weak: its Kane energy 2|p|²/m is 0.02 eV, as a mean over polarisations. That is summed over the 2 transitions within about 0.03 eV of the lowest. No transition at that point up to 3.0 eV higher has a mean Kane energy of 1 eV. But absorption is strong just above that gap, so the transition across the least direct gap doesn't describe the edge.", "The polarisations' onsets lie close together: their spread, from where one reaches 1 per μm to where all do, is 0.02 eV.", "Up to 9 eV, the mean ε₂, smoothed by 0.1 eV, has peaks of 17 at 1.9 eV, 4.2 at 3.3 eV, 4.5 at 5.4 eV and 4.5 at 6.6 eV.", "Light of 589 nm lies above the direct gap, so the index there is the real part of a complex one, which we haven't tested and which can change fast with the wavelength. The mean index doesn't rise from 656 nm to 486, where it is 3.89 and 1.87, so it has no Abbe number.", "The mean indices, the absorption, its onsets and the efficiency are from n and k averaged over the three principal polarisations, whose permittivities are the eigenvalues of the complex tensor. The electronic permittivity is the mean of those eigenvalues in the static limit, and so needn't be the mean index squared. At 589 nm the three polarisations have indices of 0.79, 1.15 and 3.59, and coefficients 4πk/λ of 48, 48 and 32 per μm. Where the polarisations differ much, a real film or powder can be far from their mean, depending on its grains' size and orientation. For the first polarisation, ε₁ is negative, and a flat face would reflect 61% of the light, so the coefficient says how fast light dies away inside the crystal, and not how much of a beam is absorbed. Strong transitions at lower photon energies push at least one polarisation's ε₁ near or below zero there. Local fields and those transitions' lifetimes would move and weaken that resonance, so the values at this wavelength are only rough.", "Sunlight (AM1.5G) offers 28.2 mA/cm² above the band gap of 1.52 eV, of which a film 500 nm thick on a mirror, with no reflection at its front, absorbs 21.3 by direct transitions. With only the radiative loss of a perfect absorber with that gap, a film's efficiency would be 23.9%. That is as uncertain as the absorption near the edge.", "The shift exceeds the gap that it corrects, so the strength of the absorption near the edge is uncertain. Where that absorption is strong, the index is uncertain too, even at long wavelengths. In a magnet one shift for all transitions is crude, and those within an ion's own shell, which colour many such crystals, are missing.", "HSE06 can hold up moments and open a false gap in a compound of a 4d or 5d metal that is really a metal, as many ruthenates and molybdates are.", "The remaining notes are on the crystal's structure and ground state.", "The ground state's band edges weren't searched for again with spin–orbit coupling, so its gap with that may be too wide.", "Without a U, the gap in r²SCAN of a compound with moments on an open d shell can be several times too narrow."]}, "run_times": {"this_property": ["HSE06 single point with band energies (40 atoms, 18 k-points, bands at 7 k-points, spin-polarised): 1.8 min on 32 vCPUs (AMD EPYC).", "r²SCAN single point with independent-particle optics, 2 runs (40 atoms, 200 k-points, spin-polarised): 3.2 min (1 k-point for the optics, 106 empty bands) and 97 min (172 empty bands, k·p interpolation between the k-points) on 16 vCPUs (AMD EPYC).", "Together these used 28 vCPU-hours."]}}